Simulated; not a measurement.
{"formula": "NaZnPO4", "space_group": "P2_1/c", "property": "point defect", "of": {"defect": "Al on Zn's site"}, "method": {"name": "r²SCAN supercell at one k-point, searched from several starting structures in PBEsol, corrected for its size, and set against HSE06's band edges", "program": "VASP 6.6.1, with our DFT code for the band edges and the permittivity, and pydefect 0.10.1 for the correction"}, "notes": ["Charges from +1 to −1 were calculated, in a supercell of 112 atoms whose images lie 12.4 Å apart. There, at one mean-value k-point, away from Γ, VASP relaxed eleven defect structures with PBEsol, and then, with r²SCAN, the best at each charge that the defect held. A relaxation stops, often at its first step in the second functional, once it is predicted to gain under 4 meV more in the first or 8 meV in the second, and that gain is counted. One that runs out of steps may have up to 50 meV left. The size correction (after Kumagai and Oba) uses a static permittivity of 4.7 to 5.8 by axis.", "The remaining notes are on the crystal's structure and ground state.", "The gap in r²SCAN is typically 20 to 30% too narrow, by our tests."], "caution": "Some of these results are doubtful; see the notes after them.", "structure": {"cell": {"a": 5.201, "b": 9.957, "c": 8.991, "beta": 124.95}, "sites": [["Na", "4e", 0.2007, 0.1164, 0.4841], ["Zn", "4e", 0.3019, 0.6699, 0.5068], ["P", "4e", 0.4202, 0.0983, 0.2195], ["O", "4e", 0.1126, 0.1265, 0.202], ["O", "4e", 0.3055, 0.6441, 0.087], ["O", "4e", 0.4164, 0.1745, 0.0701], ["O", "4e", 0.4724, 0.553, 0.714]], "relaxed_in": "r²SCAN", "starting_structure": "a calculated one from the Materials Project"}, "values": {"host_band_gap_eV": 5.87, "stable_charges": [1, -1], "transition_levels": [{"charges": "+1/-1", "above_valence_band_eV": 5.44, "below_conduction_band_eV": 0.43}], "formation_energy_with_fermi_level_at_valence_band_top_eV": {"+1": -3.27, "-1": 7.6}, "formation_energy_with_fermi_level_in_mid_gap_eV": -0.34, "growth_for_these_energies": {"favours_the_defect": "most", "chemical_potentials_from_elements_at_0_K_eV": {"Al": -3.3, "Zn": -0.11}, "in_equilibrium_with": ["solid Zn₃P₂ from the Materials Project", "solid ZnAl₂O₄ from the Materials Project", "solid Na₃Al(PO₄)₂ (structure by analogy)", "solid Na₃Al₃(PO₄)₄ (structure by analogy)"]}}, "ground_state": {"method": "r²SCAN", "program": "our DFT code", "energy_above_hull_meV_per_atom": 0, "magnetic_order": "none"}, "notes_on_the_results": {"notes": ["Aligned by the mean electrostatic potential, HSE06's valence-band top lies 0.89 eV below r²SCAN's, and its conduction-band bottom 0.39 eV above r²SCAN's, whose gap is 4.58 eV with the supercell's settings. Unless it is said below, a deep level stays put while those edges move, so its depth changes by that edge's shift.", "The level (+1/−1) takes more than one electron at once (negative U), and there the charge 0 lies 0.19 eV higher by a hydrogen-like estimate.", "At a charge of +1, it has 4 O at 1.76 Å, where Zn had 4 O at 1.93 to 1.98 Å. At a charge of −1, it has 4 O at 1.85 to 1.92 Å, where Zn had 4 O at 1.93 to 1.98 Å, and lies 0.3 Å off the site, and one Zn atom has moved 1.6 Å towards the defect's site.", "At a charge of −1 the extra electrons spread widely from each of the search's usual starting structures that settled in PBEsol, whose conduction band lies too low. So four distorted starting structures were relaxed again at a k-point where that band lies 0.74 eV higher. The lowest structure that kept those electrons localised was relaxed in r²SCAN at the usual k-point, and kept them there too.", "O₂ is taken as no richer than at 1000 K and 1 bar, and all else is at 0 K. With the Fermi level less than 3.27 eV above the valence-band top its energy is below zero, so it would form until it had pushed the Fermi level back.", "Only the nearest neighbours are listed, so longer bonds may be left out. HSE06 often makes so wide a gap too narrow, by a few tenths of an eV or, in the widest, by over 2 eV, so levels may lie further from one edge or both than is given, and one just inside the true gap may be missed. The edges' error also passes into the formation energies of charged states, and of those with a shallow or localised carrier.", "Another form of this crystal is 1 meV per atom lower, so this one may be unstable to a distortion that this supercell can't hold."], "on_the_method": {"known_error": "Twenty donors' levels were 0.15 eV from measured ones on average, but the seven deeper than 0.1 eV were 0.4 off and the worst 1.4; formation energies were 0.5 eV off for Schottky and Frenkel pairs, nearly all in halides, and a like calculation of neutral oxygen vacancies was 0.8 eV off."}}, "run_times": {"this_property": ["Our DFT code, r²SCAN single point (28 atoms, 24 k-points): 13 s on 4 vCPUs (AMD EPYC).", "Our DFT code, HSE06 single point with band energies (28 atoms, 12 k-points, bands at 2 k-points): 97 s on 16 vCPUs (AMD EPYC).", "Our DFT code, r²SCAN single point with band energies (28 atoms, 72 k-points, bands at 4 k-points): 10 s on 16 vCPUs (AMD EPYC).", "Our DFT code, r²SCAN DFPT Γ-point phonons, permittivity and Born charges with their ground state (28 atoms, 24 k-points, further k-points of its own for the field's response): 45 s on 16 vCPUs (AMD EPYC).", "pydefect, finite-size charge corrections, 11 runs: 2 to 3 s each on 4 vCPUs (AMD EPYC), summing to 27 s.", "Its runs, timed or not, include those on the perfect crystal, and any on an element, but not those behind its hull of competing phases."]}}